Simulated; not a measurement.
{"formula": "TlNCl", "space_group": "Immm", "property": "electric field gradients and quadrupole couplings", "method": {"name": "r²SCAN+rVV10", "program": "dft", "known_error": "In our tests on 74 crystals, 83 quadrupole couplings of various elements lay typically 10% from the measured ones, and within 25% four times in five, though small ones can be far off."}, "notes": ["The gradients are for atoms at rest. Vzz is the tensor's principal value of largest size. A coupling is the size of eQVzz/h, for the isotope's tabulated quadrupole moment Q (Stone, IAEA, INDC(NDS)-0833, 2021).", "Spin–orbit coupling is left out, which can move the gradients at and beside Tl. In our tests it moved some heavy elements' by next to nothing, and Bi's in Bi₂Se₃ by over half.", "We haven't compared a gradient at Tl with measurement, so the known error doesn't cover it.", "The remaining notes are on the crystal's structure and ground state.", "Without spin–orbit coupling, the gap in r²SCAN+rVV10 of a halide of Tl or Pb is typically about 10% too narrow."], "values": {"sites": {"Tl": {"Vzz_1e21_V_per_m2": -6.21, "asymmetry": 0.42}, "N": {"Vzz_1e21_V_per_m2": -11.4, "asymmetry": 0.04, "isotope": "14N", "quadrupole_coupling_size_MHz": 5.65, "highest_NQR_line_MHz": 4.28}, "Cl": {"Vzz_1e21_V_per_m2": 0.62, "asymmetry": 0.49, "Vzz_axis": "along b", "isotope": "35Cl", "quadrupole_coupling_size_MHz": 1.23, "highest_NQR_line_MHz": 0.639}}}, "structure": {"cell": {"a": 4.192, "b": 4.444, "c": 18.12}, "sites": [["Tl", "4i", 0, 0, 0.3494], ["N", "4g", 0, 0.1231, 0], ["Cl", "4i", 0, 0, 0.1889]], "relaxed_in": "r²SCAN+rVV10", "starting_structure": "a calculated one from the Open Quantum Materials Database"}, "ground_state": {"method": "r²SCAN+rVV10", "program": "dft", "energy_above_hull_meV_per_atom": 48, "magnetic_order": "none"}, "notes_on_the_results": {"notes": ["By Löwdin's projections, Cl's p orbital along the axis of Vzz holds 1.80 electrons, and the two across it 1.82 each on average. These counts move charge from anions to cations, so they compare only between sites with like neighbours, and to about 0.03 electron. In our tests an imbalance of under 0.2 electron followed the gradient poorly.", "The remaining notes are on the crystal's structure and ground state.", "The crystal's relaxation began in space group C2/m with 6 atoms in the primitive cell, and ended within 0.03 Å of the higher symmetry of space group Immm."]}, "run_times": {"this_property": ["r²SCAN+rVV10 single point with electric field gradients (6 atoms, 243 k-points): 14 s on 4 vCPUs (Intel Xeon).", "r²SCAN+rVV10 single point (6 atoms, 243 k-points): 20 s on 4 vCPUs (Intel Xeon).", "Together these used 2.3 vCPU-minutes."]}}